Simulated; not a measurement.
{"formula": "CrCo5", "space_group": "Amm2", "property": "orbital make-up of the electronic states", "method": {"name": "r²SCAN, with Löwdin's projections of the states", "program": "our DFT code", "known_error": "In our tests on 61 crystals, our DFT code and VASP agreed within 0.05 eV on a centre and 1 point on a share nine times in ten, but another choice of orbitals often changes a share by 10 to 60% of itself, and typically moves a centre by 0.1 eV, or by 0.3 for an early metal's d and 0.7 for a metal's p."}, "notes": ["Our DFT code projects the states on free atoms' orbitals, made orthogonal by Löwdin's method, and our own script averages over energy, so counts and shares are approximate.", "A shell's centre is the mean energy of the middle 80% of its filled states, over all its element's atoms, and its marks are the means around their 10% and 90% points. Its count includes its share of the bonds, so a formally empty shell has one too.", "Energies are from the Fermi level, and states are counted down to −12 eV, or −17 for Cr 3d. A shell may have gaps between its marks, so its centre is a mean and needn't be a level. Weight in a distant band can pull a mark far out, and the centre too.", "Densities of states are of both spins, and are converged to about 5%, except beside narrow peaks and in dips. Those at the Fermi level are averaged over about 0.1 eV, so beside a steep edge they take in its tail.", "The rest of the states lies in shells that aren't named, such as most elements' outer s, or in no orbital, as between the atoms. Most metals' empty p shells aren't projected on, so their neighbours' counts and shares take in part of that weight.", "The remaining notes are on the crystal's structure and ground state.", "r²SCAN puts the magnetic metals Cr, Fe and Co too low in energy beside many of their compounds, so one that has been made can seem unstable, most of all where that element is among its competing phases.", "r²SCAN can give a metal moments that are too large, or that the real one lacks, and can choose the wrong order."], "values": {"filled_shells": {"Cr 3d": {"electrons_per_atom": 5.1, "centre_eV": -2.58, "lower_mark_eV": -4.8, "upper_mark_eV": -0.5}, "Co 3d": {"electrons_per_atom": 7.8, "centre_eV": -2.67, "lower_mark_eV": -4.7, "upper_mark_eV": -0.8}}, "states_at_the_fermi_level_per_eV_per_atom": 0.86, "mean_states_per_eV_per_atom_in_ranges_from_the_fermi_level": {"−1.5 to 0 eV": 1.3, "−0.3 to 0 eV": 0.9, "0 to 0.3 eV": 0.86, "0 to 1.5 eV": 1.29}, "shares_at_the_fermi_level_percent": {"Co 3d": 70, "Cr 3d": 20, "the rest": 10}, "states_at_the_fermi_level_per_eV_per_atom_of_its_element": {"Cr 3d": 1.05, "Co 3d": 0.72}}, "structure": {"cell": {"a": 3.999, "b": 2.505, "c": 13.004}, "sites": [["Cr", "2a", 0, 0, 0], ["Co", "2a", 0, 0, 0.3311], ["Co", "2a", 0, 0, 0.6688], ["Co", "2b", 0.5, 0, 0.112], ["Co", "2b", 0.5, 0, 0.4409], ["Co", "2b", 0.5, 0, 0.7777]], "relaxed_in": "r²SCAN", "starting_structure": "a calculated one from the Alexandria database"}, "ground_state": {"method": "r²SCAN", "program": "our DFT code", "energy_above_hull_meV_per_atom": 166, "magnetic_order": "ferrimagnetic"}, "notes_on_the_results": {"notes": ["Within 1.5 eV of the Fermi level the density of states, per eV and atom and averaged over about 0.1 eV, is highest (2.10) at +1.25 eV. It stays above half of that from +0.63 to +1.48 eV. Within 1.5 eV of the Fermi level it is lowest (0.85) at +0.10 eV."]}, "run_times": {"this_property": ["Our DFT code, r²SCAN single point with density of states (6 atoms, 1,764 k-points, 12,393-point k-mesh for the density of states, spin-polarised): 2.5 min on 16 vCPUs (AMD EPYC)."]}}